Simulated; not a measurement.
{"material": "amorphous Ti₄₅B₃₂Ta₂₃", "nominal_atomic_percent": {"B": 32.0, "Ta": 23.0, "Ti": 45.0}, "how_its_cells_were_made": "The learned potential PET-MAD-S 1.6 cooled 6 melts of about 100 atoms (starting temperature 4100 to 4500 K) at 110 to 120 K/ps, with its pressure corrected to DFT's, to 45% of their starting temperature, and then to 300 K in a few ps. VASP, in r²SCAN at one k-point, without spin, then relaxed each glass's atoms and volume at 0 K. So fast a quench leaves more disorder than a real glass has, and the composition may really crystallise or unmix.", "cells": 5, "density": {"method": "The volume that VASP's r²SCAN gave after the learned potential's quench.", "known_error": "Against 31 measured amorphous metals it was 3% high on average, and its root-mean-square error in a change was 9%.", "g_per_cm3": 8.06}, "resistivity": {"method": "Calculated by the Kubo–Greenwood formula, in r²SCAN without spin, by our plane-wave PAW DFT code, at 500 eV on a shifted 3×3×3 mesh. The formula's delta function is broadened to a half-width of 0.1 eV at 1/e of its height. The cells' conductivities are averaged over the axes and then over the cells. The structure is VASP's relaxed one, with no thermal motion, so the temperature enters only by the Fermi function. Spin–orbit coupling, localisation beyond the cell, and a real sample's impurities, voids and surfaces are left out.", "known_error": "It narrowly missed our bar on 93 measured amorphous metals with under 40% of Mn, Fe and Co. It was about 10% low on average, and the root-mean-square error of the logarithm was 26% (32% among films), against 53% for one constant. By a split made afterwards, the 71 that are based on transition metals give 21% against 28%, with 83% of clearly different pairs in the right order, where our bar is 85%. All ten that measure over 300 µΩ cm came out at 0.4 to 0.7 of that. Only one of the 93 held nitrogen, and none was a boride or phosphide of an early transition metal.", "numerical_tests": "In tests on other cells, a 4×4×4 mesh moved seven resistivities by −2 to +7%. In PBEsol, 200 atoms moved three glasses' by about 1%, and raised a better conductor's by 19%. Our own sum on VASP's matrix elements agreed within 3% in three cells, in r²SCAN and PBEsol.", "cautions": ["Some of these results are doubtful; see the notes after them."], "at_300_k_microohm_cm": 194.0, "its_standard_error_over_the_cells": 3.0, "by_cell_microohm_cm": {"1": 187.0, "2": 198.0, "3": 200.0, "4": 187.0, "5": 197.0}, "at_other_broadenings_microohm_cm": {"0.05 eV": 198.0, "0.2 eV": 188.0, "0.4 eV": 180.0}, "notes_on_the_results": {"cautions": ["In cell 5, the program found no broadening at which the conductivity is level at 300 K.", "Among the checked alloys that were calculated at 100 to 200 µΩ cm, one constant did as well as this method (22%), so a small difference from another such alloy may not be real."]}}, "thermal_conductivity": {"method": "The electrons' part is from the same Kubo–Greenwood sums, in r²SCAN without spin, by our plane-wave PAW DFT code. The vibrations' part is by the harmonic theory of Allen and Feldman, in r²SCAN without spin, by our plane-wave PAW DFT code. That relaxed the atoms of cells 1 and 2 again, and found the force constants by perturbation theory, at 500 eV and Γ with the levels smeared by 0.2 eV. They were interpolated to 4×4×4 wavevectors, and the theory's delta function was given a standard deviation of 0.78 to 0.8 meV. The structure is frozen at every temperature. Anharmonicity and the long free paths of sound waves are left out.", "known_error": "It failed our check on 17 totals from laboratories, with a root-mean-square error of the logarithm of 44%, against 42% for a guess from one resistivity for all. Without one paper's three Fe–Sn films, whose values are indirect, those are 27 and 39%. By a split made afterwards, the seven non-magnetic ones, all bulk glasses of Zr or Pd, give 9 and 15%, but are too few to judge by. The electrons' part has the resistivity's error. In five non-magnetic glasses the vibrations' part was 0.4 to 0.8 of what the measured total leaves after the Wiedemann–Franz law. Only room temperature was compared.", "total_at_300_k_w_per_m_k": 4.32, "electrons_part_at_300_k_w_per_m_k": 3.82, "their_lorenz_number_v2_per_k2": 2.46e-08, "vibrations_part_at_300_k_w_per_m_k": 0.51, "total_by_temperature_w_per_m_k": {"100 K": 1.62, "150 K": 2.33, "200 K": 3.0, "250 K": 3.67, "300 K": 4.32, "400 K": 5.65, "500 K": 6.99, "600 K": 8.34}}, "thermopower": {"method": "The same Kubo–Greenwood sums, in r²SCAN without spin, by our plane-wave PAW DFT code.", "known_error": "It isn't converged in the mesh or the broadening, and halving or doubling that flipped its sign in about a third of 270 alloys. In three papers' nine glasses, eight of them based on Ca or Ga, its sign was right, and its root-mean-square error was 4 µV/K, against 6 for guessing zero. It didn't follow their changes with composition.", "at_300_k_microvolt_per_k": -1.9, "its_standard_error_over_the_cells": 1.0, "at_other_broadenings_microvolt_per_k": {"0.05 eV": -3.2, "0.2 eV": -0.4}}, "density_of_states": {"method": "Our sums over the same levels, in r²SCAN without spin, by our plane-wave PAW DFT code, each broadened by exp(−x²/s²) with s = 0.15 eV, and counting both spins.", "known_error": "It wasn't checked against measurements. A measured Sommerfeld coefficient is larger than the bare one, by the electrons' coupling to vibrations and spins.", "at_the_fermi_level_per_ev_and_atom": 0.71, "bare_sommerfeld_coefficient_mj_per_k2_and_mole_of_atoms": 1.7, "by_depth_below_the_fermi_level_per_ev_and_atom": {"0.5 eV": 0.84, "1 eV": 0.89, "1.5 eV": 0.84, "2 eV": 0.78, "2.5 eV": 0.7, "3 eV": 0.57, "3.5 eV": 0.45, "4 eV": 0.37, "4.5 eV": 0.3, "5 eV": 0.27, "5.5 eV": 0.17, "6 eV": 0.16, "6.5 eV": 0.16, "7 eV": 0.11, "7.5 eV": 0.14, "8 eV": 0.14}}, "thermodynamics": {"method": "Our harmonic sums over the modes of cells 1 and 2, in r²SCAN without spin, by our plane-wave PAW DFT code, at constant volume and with no part for electrons or spins.", "known_error": "They weren't checked against measurements. They leave out anharmonicity, expansion, the glass transition and the configurational entropy.", "heat_capacity_j_per_g_k": {"100 K": 0.155, "150 K": 0.219, "200 K": 0.261, "250 K": 0.29, "300 K": 0.309, "400 K": 0.334, "500 K": 0.347, "600 K": 0.355}, "vibrational_entropy_at_300_k_j_per_k_and_mole_of_atoms": 24.3, "zero_point_energy_mev_per_atom": 54.4}, "notes_on_the_results": {"remarks": ["One melt gave no relaxation. The relaxation stalled."]}, "run_times": ["r²SCAN ground state and Kubo–Greenwood sums in our DFT code, 5 runs (98 to 102 atoms): 156 to 183 s each on 16 vCPUs (AMD EPYC).", "r²SCAN relaxation, perturbation theory and Allen–Feldman sums in our DFT code, 2 runs (98 to 102 atoms): 417 to 575 s each on 16 vCPUs (AMD EPYC)."]}